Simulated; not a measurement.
{"formula": "Hf6VIr5", "space_group": "Cmmm", "property": "relaxed structure and formation energy", "method": {"name": "r²SCAN", "program": "dft", "known_error": "On magnetic metals in our tests, it missed measured formation enthalpies by 0.08 eV per atom and volumes by 2% on average. Its competing phases and elements may have used any of our builds. Put on one zero, their energies agreed within 0.13 meV per atom in nine of ten, but about one magnetic run in fifty ended in another state."}, "notes": ["A learned potential took the relaxation's first steps, and DFT finished it. No distortion of lower symmetry was looked for, except any that an order of spins or orbitals brings, so the crystal may be unstable against one.", "The values with spin–orbit coupling rest on a further run, with no atom moved and the spins started along c. All the others leave it out.", "The hull is built from a list of measured and predicted phases of these elements, in the same method. Most of those were relaxed by a learned potential and then loosely by DFT, which in a few left the potential's cell as it was.", "In our tests the cohesive energies of 22 transition metals missed by 0.4 eV per atom on average, and a compound carries its elements' errors in proportion.", "The states at the Fermi level are averaged over about 0.1 eV.", "A label such as Hf1 counts that element's sites, in the structure's order.", "The formation energy is relative to hcp Hf, bcc V and fcc Ir.", "Our list of phases has no other structure of this formula, so none was compared."], "caution": "Some of these results are doubtful; see the notes after them.", "values": {"formation_energy_eV_per_atom": -0.85, "energy_above_hull_meV_per_atom": 73, "cohesive_energy_eV_per_atom": 7.39, "band_gap_eV": 0.0, "states_at_fermi_level_per_eV_per_atom": 0.58, "unenhanced_sommerfeld_coefficient_mJ_per_K2_per_mol_of_atoms": 1.37, "density_g_per_cm3": 16.7, "volume_Å3_per_atom": 17.26, "magnetic_order": "antiferromagnetic", "kind_of_order_is_decided_in_this_method": false, "net_moment_μB_per_formula_unit": 0.0, "formation_energy_with_spin_orbit_eV_per_atom": -0.856, "band_gap_with_spin_orbit_eV": 0.0, "states_at_fermi_level_with_spin_orbit_per_eV_per_atom": 0.61, "dimensions_of_bonding": 3, "is_polar": false, "nearest_neighbours_Å": {"Hf–Ir": 2.81, "Hf–V": 2.81}, "neighbours": {"Hf1": "2 V at 2.81 Å, 6 Ir (2 at 2.82, 2 at 2.83 and 2 at 2.85 Å) and 6 Hf (4 at 3.21, 1 at 3.30 and 1 at 3.37 Å)", "Hf2": "1 V at 2.81 Å, 7 Ir (2 at 2.81 and 5 at 2.82 Å) and 6 Hf at 3.21 to 3.35 Å", "V": "8 Hf at 2.81 Å and 4 Ir at 3.22 Å", "Ir1": "8 Hf (4 at 2.82 and 4 at 2.83 Å) and 4 Ir at 3.23 Å", "Ir2": "8 Hf (4 at 2.81 and 4 at 2.82 Å), 2 Ir at 3.20 Å and 2 V at 3.22 Å", "Ir3": "8 Hf (6 at 2.82 and 2 at 2.85 Å) and 4 Ir (2 at 3.19 and 2 at 3.23 Å)"}, "lowest_mixture_of_other_formulas": [{"formula": "HfIr", "space_group": "Cmcm", "share_of_atoms": 0.5, "formation_energy_eV_per_atom": -1.053, "structure_is_by_analogy": true}, {"formula": "Hf2Ir", "space_group": "Pnma", "share_of_atoms": 0.25, "formation_energy_eV_per_atom": -0.812, "structure_is_from": "OQMD"}, {"formula": "HfVIr", "space_group": "Imma", "share_of_atoms": 0.25, "formation_energy_eV_per_atom": -0.775, "structure_is_from": "Alexandria"}], "energy_above_that_mixture_meV_per_atom": 73}, "structure": {"cell": {"a": 4.548, "b": 13.662, "c": 6.666}, "sites": [["Hf", "4k", 0, 0, 0.2472], ["Hf", "8n", 0, 0.3342, 0.2486], ["V", "2b", 0.5, 0, 0], ["Ir", "2c", 0.5, 0, 0.5], ["Ir", "4i", 0, 0.1673, 0], ["Ir", "4j", 0, 0.168, 0.5]], "relaxed_in": "r²SCAN", "before_relaxation": {"source": "a guess, made by putting other elements into a known structure and scaling its cell", "space_group": "Cmmm", "cell": {"a": 4.541, "b": 13.596, "c": 6.734}, "sites": [["Hf", "4k", 0, 0, 0.2431], ["Hf", "8n", 0, 0.3358, 0.245], ["V", "2b", 0.5, 0, 0], ["Ir", "2c", 0.5, 0, 0.5], ["Ir", "4i", 0, 0.1674, 0], ["Ir", "4j", 0, 0.1674, 0.5]]}}, "notes_on_the_results": {"notes": ["The magnetic order is undecided, since the lowest states are too close to rank with confidence. Only some starts reach its moments, and DFT often gives such a metal moments that the real one lacks, so this one's may not be real."]}, "run_times": {"relaxation_and_ground_state": ["The learned potential PET-OMat, first guess at the structure, which DFT may not use (12 atoms): 16 s on 4 vCPUs (Intel Xeon).", "r²SCAN single point, 6 runs (12 atoms): from 13 s (160 k-points, light settings) to 54 s (160 k-points, spin-polarised, light settings) on 4 vCPUs, summing to 3.8 min.", "r²SCAN single point, 5 runs: from 9 s (12 atoms, 432 k-points) to 2.1 min (24 atoms, 216 k-points, spin-polarised) on 16 vCPUs, summing to 4.0 min.", "r²SCAN relaxation, 6 runs (5 steps): from 18 s (12 atoms, 192 k-points) to 59 s (12 atoms, 432 k-points, spin-polarised) on 16 vCPUs, summing to 4.0 min.", "r²SCAN single point, 3 runs (24 atoms, spin-polarised, light settings): from 43 s to 72 s (both of those: 80 k-points) on 16 vCPUs, summing to 3.0 min.", "r²SCAN single point with band energies (24 atoms, 216 k-points, bands at 107 k-points, spin-polarised): 84 s on 16 vCPUs (AMD EPYC).", "r²SCAN single point with density of states (24 atoms, 64 k-points, 512-point k-mesh for the density of states, spin-polarised): 53 s on 16 vCPUs (AMD EPYC).", "r²SCAN+SOC single point with density of states (24 atoms, 64 k-points, 512-point k-mesh for the density of states): 3.5 min on 16 vCPUs (AMD EPYC).", "Together these used 4.7 vCPU-hours."]}}